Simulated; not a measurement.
{"formula": "CsNiF3", "space_group": "R-3m", "property": "lattice thermal conductivity", "of": {"temperature_K": 300}, "method": {"name": "the phonons' Boltzmann equation with three-phonon, four-phonon and isotope scattering but none by spins, and wave-like tunnelling between branches, on forces from r²SCAN+U", "program": "The DFT code, phono3py 4.13 and FourPhonon 1.3, with our own scripts for the force constants", "known_error": "In our test of r²SCAN near 300 K on 44 crystals that are bonded in three dimensions, it lay typically 13% above single crystals' measured values and 50% above polycrystals', and one in ten was off by a factor of 2. None of those was a metal or a magnet, or held hydrogen."}, "notes": ["The crystal is taken as perfectly ordered, and any mixing of its elements on one kind of site, as in a solid solution, would usually lower the conductivity, and greatly if their masses differ widely.", "The conductivity is a mean over directions, for the perfect lattice as it is at 0 K, whether or not that survives to this temperature.", "The force constants were fitted to the forces in 44 randomly displaced supercells, with Born charges found by perturbation theory with PBEsol+U, on the crystal as relaxed in that, with a U of 6.2 eV on Ni.", "The forces are those of the antiferromagnetic state that was calculated, at 0 K. Heat that the spins carry is left out, and so is their scattering of phonons. That scattering would lower the lattice's part, above all where the spins are disordered. In our test at 300 K, MnF₂, MnO and MnTe, and NiO and Fe₂O₃ with a U, came out at 0.7 to 1.4 times their measured conductivities, but Cr₂O₃ at 3.4 times.", "The strongest bonds set the cubic forces' share, which says little of a loosely held atom.", "The carriers' medians are weighted by the heat that each mode carries, and that of the free path needn't be the product of the other two. These medians follow whichever modes still carry the heat, so more scattering can raise them.", "Branches are counted from the lowest at each wavevector.", "The phonons' mesh has 441 wavevectors, and a listed mode's share of the heat is that of all its equivalent wavevectors together. The modes nearest Γ also stand for the longer waves that the mesh misses, so their shares, and those of the lowest frequencies, depend on the mesh.", "Tunnelling between branches is in the conductivity, and is left out of the shares of the heat and of the medians.", "An element's sites are numbered in the order in which the structure lists them.", "The heat capacity and the diffusivity too are the vibrations' alone.", "Wavevectors q are in the reciprocal axes of the conventional cell.", "The remaining notes are on the crystal's structure and ground state.", "In our tests on five chlorides and bromides, the gap in r²SCAN with a U was up to 1.5 eV too narrow. We have tested no fluoride, whose gap may be several eV too narrow.", "r²SCAN+U can choose the wrong magnetic order, or give one to a crystal that really has none."], "structure": {"cell": {"a": 6.149, "c": 22.292}, "sites": [["Cs", "3a", 0, 0, 0], ["Cs", "6c", 0, 0, 0.2147], ["Ni", "3b", 0, 0, 0.5], ["Ni", "6c", 0, 0, 0.3793], ["F", "9e", 0.5, 0, 0], ["F", "18h", 0.1421, 0.8579, 0.5595]], "relaxed_in": "r²SCAN+U (U = 2.4 eV on Ni)", "starting_structure": "a calculated one from the Materials Project"}, "values": {"conductivity_W_per_m_K": 2.1, "conductivity_by_axis_W_per_m_K": {"a": 1.9, "b": 1.9, "c": 2.5}, "isotopically_pure_conductivity_W_per_m_K": 2.1, "conductivity_in_100_nm_grains_W_per_m_K": 1.7, "conductivity_by_axis_within_one_100_nm_grain_W_per_m_K": {"a": 1.5, "b": 1.5, "c": 2.0}, "frequency_below_which_heat_is_carried_in_100_nm_grains_cm-1": {"50%": 47, "90%": 187}, "percent_of_heat_by_the_lowest_three_branches_in_100_nm_grains": 66, "lattice_thermal_diffusivity_mm2_per_s": 0.93, "isochoric_heat_capacity_MJ_per_m3_K": 2.28, "heat_carriers": {"median_free_path_nm": 22, "median_speed_km_per_s": 2.0, "median_lifetime_ps": 11, "percent_of_heat_capacity_that_carries_half_the_heat": 0.81}, "frequency_below_which_heat_is_carried_cm-1": {"50%": 40, "90%": 155}, "percent_of_heat_by_frequency_cm-1": {"0 to 25": 21, "25 to 50": 42, "50 to 75": 18, "75 to 100": 5, "100 to 125": 3, "125 to 150": 2, "150 to 175": 2, "175 to 200": 2, "200 to 225": 1, "225 to 250": 1, "over 250": 5}, "percent_of_heat_by_branch": {"1": 22, "2": 26, "3": 25, "4": 1, "5": 3, "6": 2, "7 to 45": 20}, "modes_that_carry_the_most_heat": [{"branch": 3, "at": "q = (1/7, 0, 0)", "equivalent_wavevectors": 6, "frequency_cm-1": 35, "speed_km_per_s": 3.7, "lifetime_ps": 19, "percent_of_heat": 6.8}, {"branch": 3, "at": "q = (1/7, 0, 1/3)", "equivalent_wavevectors": 6, "frequency_cm-1": 40, "speed_km_per_s": 3.6, "lifetime_ps": 15, "percent_of_heat": 4.1}, {"branch": 3, "at": "q = (0, 1/7, 1/3)", "equivalent_wavevectors": 6, "frequency_cm-1": 39, "speed_km_per_s": 3.6, "lifetime_ps": 14, "percent_of_heat": 3.8}, {"branch": 1, "at": "q = (1/7, 0, 0)", "equivalent_wavevectors": 6, "frequency_cm-1": 19, "speed_km_per_s": 2.1, "lifetime_ps": 28, "percent_of_heat": 3.1}, {"branch": 2, "at": "q = (1/7, 0, 1/3)", "equivalent_wavevectors": 6, "frequency_cm-1": 24, "speed_km_per_s": 2.2, "lifetime_ps": 28, "percent_of_heat": 3.0}, {"branch": 2, "at": "q = (1/7, 0, 0)", "equivalent_wavevectors": 6, "frequency_cm-1": 19, "speed_km_per_s": 2.1, "lifetime_ps": 26, "percent_of_heat": 3.0}, {"branch": 3, "at": "q = (0, 0, 1/3)", "equivalent_wavevectors": 2, "frequency_cm-1": 23, "speed_km_per_s": 4.4, "lifetime_ps": 36, "percent_of_heat": 2.9}, {"branch": 2, "at": "q = (0, 1/7, 1/3)", "equivalent_wavevectors": 6, "frequency_cm-1": 24, "speed_km_per_s": 2.2, "lifetime_ps": 27, "percent_of_heat": 2.8}], "heat_capacity_weighted_anharmonic_linewidth_percent_of_frequency": 2.9, "cubic_forces_at_classical_thermal_displacements_percent_of_harmonic": 26, "four_phonon_percent_of_heat_carrying_phonons_scattering": 9, "tunnelling_percent_of_conductivity": 12}, "ground_state": {"method": "r²SCAN+U", "program": "dft", "energy_above_hull_meV_per_atom": 0, "magnetic_order": "antiferromagnetic"}, "notes_on_the_results": {"notes": ["The conductivity would be 9% higher without four-phonon scattering, and unchanged in the relaxation-time approximation.", "Our own correction for the longest sound waves, which phono3py's mesh samples poorly, gives 13% of the conductivity.", "The grains' walls are taken to scatter every phonon. The conductivity in grains includes 0.25 W/(m K) of tunnelling, which was calculated again with the walls' scattering added to the modes' widths. The values by axis within one grain include tunnelling.", "Tunnelling isn't calculated again for the mean values without four-phonon scattering and with one isotope of each element, but is held at 0.25 W/(m K).", "By the fitted force constants, the lowest optical mode at Γ is 67 cm⁻¹, moving the atoms mostly along c, with 91% of its kinetic energy on Cs (82% on Cs1); and the lowest mode of the waves that double the cell, at q = (0, 0, 3/2), is 42 cm⁻¹, moving the atoms mostly perpendicular to c, with 55% of its kinetic energy on Cs (41% on Cs1 and 13% on Cs2), 24% on F (16% on F1) and 21% on Ni (21% on Ni2). A mode can be low because its atoms are heavy, so these shares needn't show which atom is held most loosely.", "A separate calculation of its harmonic spectrum, by frozen waves, found no imaginary mode at its own wavevectors."]}, "run_times": {"this_property": ["Drawing of randomly displaced supercells: 2 s on 4 vCPUs (AMD EPYC).", "r²SCAN+U single point, 48 runs (spin-polarised): from 21 s (90 atoms, 2 k-points) to 2.6 min (150 atoms, 6 k-points) on 16 vCPUs (AMD EPYC), summing to 39 min.", "PBEsol+U single point (30 atoms, 25 k-points, spin-polarised): 19 s on 4 vCPUs (AMD EPYC).", "PBEsol+U single point (30 atoms, 100 k-points, spin-polarised): 11 s on 16 vCPUs (AMD EPYC).", "PBEsol+U relaxation (30 atoms, 25 k-points, spin-polarised, 5 steps): 13 s on 16 vCPUs (AMD EPYC).", "PBEsol+U single point with band energies, 2 runs (30 atoms, 100 k-points, spin-polarised): 31 s (bands at 43 k-points) and 60 s (bands at 34 k-points) on 16 vCPUs (AMD EPYC).", "PBEsol+U DFPT permittivity and Born charges with their ground state (30 atoms, 25 k-points, further k-points of its own for the field's response, spin-polarised): 47 s on 16 vCPUs (AMD EPYC).", "phono3py and FourPhonon, phonon Boltzmann transport with three-phonon scattering and randomly sampled four-phonon processes, after a fit of force constants to given forces (15 atoms, 441 three-phonon q-points): 2.5 min on 16 vCPUs (AMD EPYC).", "Together these used 12 vCPU-hours."]}}